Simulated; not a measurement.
{"material": "amorphous SiO₂/largely crystalline HfO₂ with an oxide layer of 50% Mg and 50% Zr", "family": "dipole layers between amorphous silica and largely crystalline hafnia", "design": {"dopant": "Zr", "codopant": "Mg", "share": 50}, "added_cations_1e14_per_cm2": {"Mg": 3.63, "Zr": 3.63}, "method": "Learned potentials made this structure. NEP89 quenched the two films, and PET-MAD relaxed them, and then, with every mass set to 25 u, melted the middle of the stack at 5000 K, held it at 3200 K for 4.5 ps, cooled it to 1400 K in 9 ps and then to 100 K, and relaxed it. r²SCAN at 500 eV (PAW, Γ point, dipole correction) then relaxed it for up to 12 steps, towards 0.12 eV/Å. Atoms tagged 0 stayed where the potentials put them, and those tagged 2 moved as one body. The undoped stacks' and crystalline oxides' values were calculated beforehand in the DFT code, with the same PAW files. A threshold shift is the vacuum step of a blank, which is the same stack with a layer of HfO₂, less this stack's.", "check_against_measurements": "This method missed its check: for six elements, differences between mean shifts were 0.32 V off, where 0.25 was allowed and predicting no change gives 0.44. That supports a large change's direction, and not its size. The other quantities are unchecked. No measured shift was compared for Zr.", "limits": "There is no silicon channel, gate metal or fixed charge, and the layer was put at the interface by hand. The potentials have no explicit long-range electrostatics. PET-MAD's energies favour large dipoles more than r²SCAN's do, so it probably exaggerates differences between layers. The slab's free faces can set its gap. The melt's height is fixed by an assumed volume for each oxide, which the added thickness mostly repeats.", "note": "This is one small glass. Its step scatters from glass to glass by 0.6 to 1.2 V, depending on the layer, so only the mean of many is a prediction. A state's shares are as the DFT code divides it among the atoms, and another division would give other shares.", "zero_of_the_shifts": "The blank only adds HfO₂ to HfO₂, which should shift nothing, yet its vacuum step lies 0.26 ± 0.05 V from that of the stack with no layer, for an unknown cause. So the zero of these shifts is unsure by about that much, and those from the blank were mostly more negative than the measured ones. This layer's mean shift is negative from the blank and positive from the stack with no layer, so the calculation doesn't show which way it moves a threshold.", "threshold_shift_of_all_cells_V": {"mean": -0.186, "standard_error": 0.068, "cells": 127, "mean_from_the_stack_with_no_layer": 0.075}, "r2SCAN": {"vacuum_step_hafnia_less_silica_eV": -0.071, "slab_gap_eV": 4.37, "highest_filled_state_shares": {"O": 0.95, "Si": 0.0, "Hf": 0.05, "Zr": 0.0, "Mg": 0.0}, "lowest_empty_state_shares": {"O": 0.41, "Si": 0.02, "Hf": 0.38, "Zr": 0.19, "Mg": 0.01}, "threshold_shift_V": -0.383, "largest_force_left_eV_per_angstrom": 0.073, "dopants": {"Mg": {"effective_coordination_number": 4.53, "oxygen_bond_angstrom": 2.074, "share_of_its_oxygens_on_Si": 0.69, "share_of_its_oxygens_on_Hf": 0.44}, "Zr": {"effective_coordination_number": 5.29, "oxygen_bond_angstrom": 2.078, "share_of_its_oxygens_on_Si": 0.5, "share_of_its_oxygens_on_Hf": 0.55}}, "Si_O_Si_bridges": 38, "oxygens_on_one_Si": 20, "O_O_bonds": 0}, "structure_from_the_learned_potentials": {"cell_angstrom": [10.5, 10.5, 29.0], "elements": "O O Si Si Si O O O Si O O Si O O Si O Si O Si Si O O O O O Si O Si O O O O Si O Si Si O O Si O O O O Si O O O O O O Si O O Si O O O O O O Si O Si O Si Si O O O Si Si O O O O O O O Hf O O Hf O Hf O Hf Hf O Hf O Hf Hf O O Hf O O O Hf O O O O O O Hf O O Hf O O Hf O O Hf O Hf O Hf O Hf Hf Hf O Hf O Hf O O O Hf O O O O O O O O O Hf O O Hf Zr O O Zr Mg O Mg Mg O O O Zr O O O Zr Mg O O O", "tags": "11100011100110011011101000011110000000100010011110101111001111101011100022111121112122111221121122212221122111211111211112212211121212112211111211111111111111111111", "positions_angstrom": [[5.167, 8.999, 11.089], [9.777, 1.003, 10.432], [0.822, 6.586, 11.253], [5.177, 0.056, 7.051], [10.236, 8.836, 7.437], [8.065, 0.122, 8.75], [4.007, 7.016, 14.05], [1.717, 2.051, 10.614], [4.799, 5.642, 14.56], [1.141, 4.42, 7.831], [4.697, 5.555, 5.871], [0.259, 4.016, 12.962], [6.753, 0.959, 14.71], [2.021, 5.082, 5.466], [1.091, 3.98, 6.264], [0.94, 10.426, 12.092], [7.592, 10.06, 14.882], [6.965, 6.523, 7.014], [9.154, 10.164, 9.814], [4.634, 3.979, 9.438], [1.173, 6.354, 9.673], [5.476, 10.496, 8.614], [8.085, 6.915, 9.391], [4.266, 1.364, 6.652], [8.49, 2.088, 7.022], [3.159, 6.142, 5.996], [2.283, 10.496, 5.681], [5.157, 10.358, 10.204], [1.63, 7.773, 11.996], [9.324, 4.359, 13.609], [5.427, 3.657, 10.829], [9.384, 10.019, 6.641], [2.674, 8.983, 6.194], [4.204, 9.258, 6.772], [2.622, 1.268, 6.664], [8.585, 3.684, 6.678], [8.774, 4.814, 7.858], [2.877, 6.382, 7.584], [2.832, 1.51, 9.591], [6.706, 0.15, 6.445], [2.934, 7.616, 5.312], [1.292, 8.655, 7.026], [9.277, 7.375, 14.216], [8.154, 0.487, 7.172], [1.854, 2.555, 6.086], [8.477, 9.199, 10.927], [3.269, 4.86, 9.593], [2.602, 4.49, 16.091], [7.125, 7.217, 11.843], [9.471, 7.399, 7.244], [5.88, 2.342, 11.778], [7.084, 4.106, 6.087], [8.143, 10.008, 16.43], [0.501, 1.317, 11.439], [3.993, 2.511, 9.11], [6.609, 8.935, 14.296], [10.009, 3.853, 5.831], [5.543, 4.683, 8.234], [10.461, 2.479, 12.451], [10.034, 8.376, 16.579], [10.162, 7.106, 15.543], [9.523, 5.699, 16.192], [2.825, 3.602, 14.765], [2.164, 1.002, 8.224], [8.316, 7.554, 10.852], [2.068, 5.464, 8.647], [0.856, 5.086, 11.924], [3.509, 0.217, 10.37], [4.85, 1.836, 12.925], [8.352, 6.4, 7.877], [6.032, 5.204, 6.761], [10.206, 9.215, 9.018], [9.49, 3.509, 22.043], [1.984, 10.37, 21.424], [9.967, 2.088, 20.045], [7.259, 3.872, 15.184], [2.841, 8.708, 19.765], [1.193, 6.866, 15.098], [3.426, 8.77, 21.873], [7.025, 2.156, 21.058], [9.16, 6.928, 18.806], [8.752, 8.899, 18.222], [10.068, 8.853, 23.688], [5.871, 3.801, 20.657], [2.014, 1.775, 23.349], [3.195, 1.733, 21.686], [4.573, 0.756, 14.619], [5.173, 5.784, 20.902], [3.896, 1.688, 18.324], [4.244, 3.552, 21.839], [8.801, 1.59, 21.838], [1.395, 10.253, 19.462], [7.138, 5.63, 17.61], [6.925, 4.926, 22.583], [6.011, 0.214, 20.745], [5.052, 2.094, 16.732], [9.881, 7.203, 21.802], [7.327, 7.916, 23.614], [6.052, 6.79, 22.662], [0.101, 8.738, 19.404], [9.995, 10.345, 21.548], [1.619, 3.725, 21.549], [2.095, 8.821, 23.503], [2.708, 0.052, 17.958], [1.21, 9.604, 14.718], [0.741, 7.096, 23.263], [1.838, 6.985, 21.564], [2.142, 1.726, 19.894], [6.47, 6.597, 19.33], [2.542, 5.356, 19.854], [2.007, 5.2, 23.572], [10.251, 10.429, 15.761], [10.447, 0.266, 17.8], [9.615, 1.816, 15.556], [9.067, 1.66, 18.378], [4.637, 6.942, 18.577], [8.834, 5.413, 21.804], [6.205, 6.074, 13.894], [1.192, 3.586, 19.49], [10.357, 3.463, 17.857], [0.74, 6.816, 19.668], [3.138, 5.346, 21.864], [0.626, 3.558, 23.243], [1.174, 5.802, 17.964], [8.497, 8.713, 22.209], [10.01, 1.593, 23.531], [4.162, 8.868, 18.017], [7.655, 4.833, 20.015], [7.757, 3.092, 17.943], [7.494, 0.006, 22.207], [3.312, 5.482, 17.829], [10.031, 5.384, 23.584], [2.946, 7.528, 16.938], [5.511, 8.561, 21.426], [7.558, 7.157, 21.134], [5.143, 4.207, 18.73], [4.056, 6.936, 22.924], [4.422, 0.194, 22.111], [8.095, 0.118, 19.297], [5.152, 10.369, 18.925], [8.924, 4.992, 18.274], [4.242, 9.642, 16.056], [4.781, 1.92, 20.141], [0.802, 10.443, 23.137], [6.166, 3.845, 16.933], [9.766, 7.08, 11.422], [6.054, 1.041, 10.806], [2.75, 8.314, 15.111], [0.692, 4.623, 16.298], [6.882, 8.332, 18.457], [10.37, 8.814, 13.038], [2.684, 9.509, 11.884], [4.904, 5.4, 16.169], [10.244, 5.083, 20.113], [9.013, 10.15, 14.054], [8.27, 2.561, 14.161], [7.32, 2.645, 12.416], [1.302, 3.843, 14.186], [2.75, 3.38, 18.215], [5.616, 7.995, 12.912], [8.094, 5.713, 14.391], [3.89, 9.603, 13.495], [4.022, 4.348, 13.937], [3.043, 2.011, 14.926]]}, "structure_after_r2SCAN": {"cell_angstrom": [10.5, 10.5, 29.0], "elements": "O O Si Si Si O O O Si O O Si O O Si O Si O Si Si O O O O O Si O Si O O O O Si O Si Si O O Si O O O O Si O O O O O O Si O O Si O O O O O O Si O Si O Si Si O O O Si Si O O O O O O O Hf O O Hf O Hf O Hf Hf O Hf O Hf Hf O O Hf O O O Hf O O O O O O Hf O O Hf O O Hf O O Hf O Hf O Hf O Hf Hf Hf O Hf O Hf O O O Hf O O O O O O O O O Hf O O Hf Zr O O Zr Mg O Mg Mg O O O Zr O O O Zr Mg O O O", "tags": "11100011100110011011101000011110000000100010011110101111001111101011100022111121112122111221121122212221122111211111211112212211121212112211111211111111111111111111", "positions_angstrom": [[5.24, 9.128, 11.055], [9.803, 1.102, 10.354], [0.85, 6.703, 11.172], [5.177, 0.056, 7.051], [10.236, 8.836, 7.437], [8.065, 0.122, 8.75], [4.105, 7.214, 13.983], [1.726, 2.219, 10.507], [4.938, 5.869, 14.485], [1.141, 4.42, 7.831], [4.697, 5.555, 5.871], [0.41, 4.19, 12.89], [6.903, 1.232, 14.646], [2.021, 5.082, 5.466], [1.091, 3.98, 6.264], [1.004, 10.632, 12.012], [7.758, 10.339, 14.758], [6.965, 6.523, 7.014], [9.198, 10.22, 9.803], [4.635, 4.025, 9.431], [1.186, 6.434, 9.595], [5.476, 10.496, 8.614], [8.06, 6.997, 9.349], [4.266, 1.364, 6.652], [8.49, 2.088, 7.022], [3.159, 6.142, 5.996], [2.283, 10.496, 5.681], [5.2, 10.485, 10.202], [1.566, 7.98, 11.857], [9.501, 4.597, 13.543], [5.462, 3.759, 10.796], [9.384, 10.019, 6.641], [2.674, 8.983, 6.194], [4.204, 9.258, 6.772], [2.622, 1.268, 6.664], [8.585, 3.684, 6.678], [8.774, 4.814, 7.858], [2.877, 6.382, 7.584], [2.854, 1.592, 9.555], [6.706, 0.15, 6.445], [2.934, 7.616, 5.312], [1.292, 8.655, 7.026], [9.437, 7.703, 14.081], [8.154, 0.487, 7.172], [1.854, 2.555, 6.086], [8.644, 9.247, 10.98], [3.258, 4.879, 9.602], [2.778, 4.82, 15.94], [7.14, 7.335, 11.777], [9.471, 7.399, 7.244], [5.991, 2.476, 11.722], [7.084, 4.106, 6.087], [8.332, 10.246, 16.284], [0.523, 1.497, 11.349], [4.019, 2.565, 9.046], [6.793, 9.21, 14.156], [10.009, 3.853, 5.831], [5.543, 4.683, 8.234], [10.515, 2.669, 12.368], [10.243, 8.705, 16.436], [10.332, 7.437, 15.403], [9.686, 6.044, 16.047], [2.996, 3.833, 14.694], [2.164, 1.002, 8.224], [8.361, 7.599, 10.818], [2.068, 5.464, 8.647], [1.058, 5.228, 11.858], [3.558, 0.361, 10.39], [4.958, 1.992, 12.859], [8.352, 6.4, 7.877], [6.032, 5.204, 6.761], [10.206, 9.215, 9.018], [9.77, 3.909, 21.881], [2.264, 10.77, 21.262], [10.251, 2.473, 19.84], [7.413, 4.158, 15.051], [3.105, 9.091, 19.621], [1.36, 7.127, 14.992], [3.706, 9.17, 21.711], [7.297, 2.554, 20.937], [9.37, 7.312, 18.666], [8.967, 9.274, 18.104], [10.348, 9.254, 23.526], [6.157, 4.186, 20.526], [2.295, 2.175, 23.187], [3.476, 2.134, 21.524], [4.755, 1.018, 14.611], [5.443, 6.189, 20.749], [4.13, 2.048, 18.202], [4.524, 3.952, 21.677], [9.081, 1.991, 21.677], [1.65, 10.628, 19.31], [7.372, 6.002, 17.449], [7.205, 5.326, 22.422], [6.293, 0.623, 20.579], [5.269, 2.435, 16.589], [10.161, 7.604, 21.64], [7.607, 8.317, 23.452], [6.332, 7.19, 22.501], [0.355, 9.112, 19.254], [10.275, 10.745, 21.386], [1.899, 4.126, 21.388], [2.376, 9.222, 23.341], [2.951, 0.428, 17.8], [1.375, 9.872, 14.586], [1.021, 7.496, 23.101], [2.118, 7.385, 21.402], [2.415, 2.106, 19.73], [6.723, 6.967, 19.186], [2.79, 5.776, 19.691], [2.287, 5.601, 23.41], [10.434, 10.717, 15.633], [10.701, 0.583, 17.627], [9.659, 2.101, 15.602], [9.366, 2.061, 18.135], [4.897, 7.284, 18.401], [9.114, 5.813, 21.642], [6.344, 6.343, 13.867], [1.434, 3.961, 19.34], [10.61, 3.848, 17.688], [0.994, 7.203, 19.527], [3.418, 5.746, 21.702], [0.906, 3.958, 23.082], [1.368, 6.163, 17.818], [8.777, 9.113, 22.047], [10.29, 1.993, 23.369], [4.441, 9.207, 17.913], [7.917, 5.227, 19.863], [8.004, 3.474, 17.826], [7.774, 0.407, 22.045], [3.524, 5.852, 17.692], [10.311, 5.784, 23.422], [3.108, 7.904, 16.878], [5.791, 8.961, 21.264], [7.836, 7.559, 20.974], [5.407, 4.582, 18.621], [4.336, 7.337, 22.762], [4.702, 0.594, 21.949], [8.351, 0.542, 19.119], [5.368, 10.766, 18.783], [9.165, 5.376, 18.131], [4.492, 9.909, 15.945], [5.064, 2.316, 19.995], [1.082, 10.843, 22.975], [6.393, 4.195, 16.85], [9.752, 6.968, 11.333], [6.134, 1.173, 10.738], [2.911, 8.594, 15.033], [0.903, 5.048, 16.147], [7.082, 8.735, 18.348], [10.415, 9.097, 12.895], [2.721, 9.675, 11.886], [5.072, 5.695, 16.092], [10.501, 5.472, 19.962], [9.164, 10.518, 13.912], [8.407, 2.808, 14.084], [7.436, 2.812, 12.332], [1.476, 3.98, 14.082], [3.011, 3.778, 18.09], [5.707, 8.213, 12.881], [8.263, 5.991, 14.283], [4.0, 9.788, 13.445], [4.217, 4.544, 13.854], [3.21, 2.251, 14.92]]}, "run_times": ["melt and quench of 2 cells with the learned potential PET-MAD, 64 runs (164 atoms): 2,145 to 4,724 s each on 4 vCPUs (AMD EPYC, Intel Xeon).", "r²SCAN relaxation, 127 runs (164 atoms): 98 to 1,416 s each on 16 vCPUs (AMD EPYC, Intel Xeon).", "HSE06 single point, 4 runs (164 atoms): 370 to 740 s each on 16 vCPUs (AMD EPYC, Intel Xeon)."]}